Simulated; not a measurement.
{"formula": "Ti4CuZn5", "space_group": "P4/mmm", "property": "Bader charges", "method": {"name": "r²SCAN, with Bader's analysis of the density", "program": "our DFT code", "known_error": "In our tests on over 100 crystals, our DFT code's and VASP's mean charges of an element differed by 0.01 e in the median, and by about 0.3 e at most, in perchlorates, where our DFT code's match a calculation with all the electrons."}, "notes": ["Sites are numbered by element in the order of the structure's list, and are given only where an element's atoms differ by 0.05 e or more.", "A Bader charge is not an oxidation state: in a salt it's usually smaller, and in an alloy it also counts how the atoms share the space.", "Our own script averages the atoms' charges, and gives any maximum of the density on a bond between two like atoms of a non-metal or metalloid to those atoms.", "Electrons between the atoms, as in an electride, count as an atom's unless the density has a maximum there.", "The remaining notes are on the crystal's structure and ground state.", "r²SCAN can give a metal moments that are too large, or that the real one lacks, and can choose the wrong order."], "caution": "The crystal's structure or ground state is in some doubt; see the notes after the results.", "structure": {"cell": {"a": 2.802, "c": 18.819}, "sites": [["Ti", "2g", 0, 0, 0.1893], ["Ti", "2g", 0, 0, 0.3967], ["Cu", "1a", 0, 0, 0], ["Zn", "1d", 0.5, 0.5, 0.5], ["Zn", "2h", 0.5, 0.5, 0.0844], ["Zn", "2h", 0.5, 0.5, 0.2926]], "relaxed_in": "r²SCAN", "starting_structure": "a calculated one from the Alexandria database"}, "values": {"mean_charges_e": {"Ti": 1.0, "Cu": -0.2, "Zn": -0.76}, "charges_of_unlike_sites_e": {"Zn1": -1.01, "Zn2": -0.39, "Zn3": -1.01}, "mean_basin_volumes_Å3": {"Ti": 12.2, "Cu": 12.9, "Zn": 17.2}}, "ground_state": {"method": "r²SCAN", "program": "our DFT code", "energy_above_hull_meV_per_atom": 22, "magnetic_order": "ferrimagnetic", "kind_of_order_is_decided_in_this_method": false}, "notes_on_the_results": {"notes": ["The remaining notes are on the crystal's structure and ground state.", "The magnetic order is undecided, since the lowest states are too close to rank with confidence."]}, "run_times": {"this_property": ["Our DFT code, r²SCAN single point with Bader charges (10 atoms, 676 k-points, spin-polarised): 26 s on 16 vCPUs (AMD EPYC)."]}}